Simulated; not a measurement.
{"formula": "Er6MnBi2", "space_group": "P-62m", "property": "magnetic ground state among collinear orders", "method": {"name": "r²SCAN+rVV10", "program": "our DFT code", "known_error": "On metals of V to Ni other than oxides and halides in our tests, it told rightly whether a magnet has a net moment or is an antiferromagnet in 82 of 96, made strong magnets' net moments 14% too large on average, and gave moments to 13 of 22 that have no magnetic order. Its competing phases and elements may have used one too. Put on one zero, their energies agreed within 0.13 meV per atom in nine of ten, but about one magnetic run in fifty ended in another state."}, "notes": ["The moments are spins alone, and a site's is that within a sphere whose radius is about 0.4 of its atom's shortest bond.", "A label such as Er1 counts that element's sites, in the structure's order.", "The values with spin–orbit coupling rest on a further run, with no atom moved and the spins started along c. All the others leave it out. That run, and the one without it on the same k-points, are VASP's in r²SCAN, since our DFT code can't add it with our PAW files that hold 4f electrons in the core. VASP's hold them there too.", "Moments that are too large can reverse the polarisation's sign, as they do in iron.", "Er is calculated as trivalent, with its 4f electrons held in the core, so their moment and levels are left out. Its PAW file is pslibrary's, regenerated with an added f projector that was set by agreement with VASP.", "In our tests, without rVV10, r²SCAN made most magnetic metals' net moments too large, a few by over half. A weak moment can be several times too large, and even a large one may not be real.", "The ground state's values with spin–orbit coupling are our DFT code's without it, plus the changes that VASP finds in r²SCAN, since our DFT code can't add it with our PAW files that hold 4f electrons in the core."], "caution": "Some of these results are doubtful; see the notes after them.", "values": {"magnetic_order_without_4f_moments": "ferrimagnetic", "kind_of_order_is_decided_in_this_method": true, "net_moment_without_4f_moments_μB_per_formula_unit": 0.97, "magnetisation_without_4f_moments_T": 0.046, "site_moments_without_4f_moments_μB": {"Er1": 0.33, "Er2": 0.29, "Mn": -3.61}, "spin_polarisation_at_fermi_level_percent_without_4f_moments": -17, "with_spin_orbit": {"sizes_of_spin_moments_without_4f_moments_μB": {"Er": 0.31, "Mn": 3.61}, "net_spin_moment_without_4f_moments_μB_per_formula_unit": 0.96}, "without_it_on_the_same_k_points": {"sizes_of_spin_moments_without_4f_moments_μB": {"Er": 0.31, "Mn": 3.6}, "net_spin_moment_without_4f_moments_μB_per_formula_unit": 0.98}, "list_of_orders": [{"order": "parallel spins on Mn", "energy_meV_per_magnetic_atom": 0}, {"order": "parallel spins on Mn with another filling of the orbitals", "energy_meV_per_magnetic_atom": 10.2}, {"order": "spins opposed in none of the Mn–Mn pairs at 4.31 Å and 1/3 at 8.11 Å", "energy_meV_per_magnetic_atom": 28}, {"order": "spins opposed in none of the Mn–Mn pairs at 4.31 Å and 2/3 at 8.11 Å", "energy_meV_per_magnetic_atom": 61}, {"order": "spins opposed in all of the Mn–Mn pairs at 4.31 Å and none at 8.11 Å", "energy_meV_per_magnetic_atom": 163}]}, "structure": {"cell": {"a": 8.113, "c": 4.307}, "sites": [["Er", "3f", 0.3975, 0, 0], ["Er", "3g", 0.7635, 0, 0.5], ["Mn", "1a", 0, 0, 0], ["Bi", "2d", "1/3", "2/3", 0.5]], "relaxed_in": "r²SCAN+rVV10", "starting_structure": "a calculated one from the Materials Project"}, "ground_state": {"method": "r²SCAN+rVV10", "program": "our DFT code", "energy_above_hull_meV_per_atom": 0}, "notes_on_the_results": {"notes": ["By their coarse meshes of k-points, the list's energies can be several meV off.", "The polarisation is averaged over about 0.1 eV, and is negative since it favours the minority spin.", "The largest moments, on Mn, are outweighed by an opposed spin that is spread over the other atoms and between them.", "This is the lowest state found from six collinear starts. The list's distances and energies, per Mn, are from rougher runs with fewer k-points, on the structure relaxed from parallel spins. With the two compared states relaxed and with the full k-points, the best other state of short period whose large spins aren't parallel lies 60 meV per Mn higher. An order that turns over less often, as with two layers up and two down, lies closer to parallel spins, at +26 meV per Mn with the full k-points, but isn't counted as the best other state. The list leaves out further states, from +199 up."]}}